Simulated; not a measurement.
{"formula": "CeCo2Al8", "space_group": "Pbam", "property": "Bader charges", "method": {"name": "r²SCAN, with Bader's analysis of the density", "program": "our DFT code", "known_error": "In our tests on over 100 crystals, our DFT code's and VASP's mean charges of an element differed by 0.01 e in the median, and by about 0.3 e at most, in perchlorates, where our DFT code's match a calculation with all the electrons."}, "notes": ["Sites are numbered by element in the order of the structure's list, and are given only where an element's atoms differ by 0.05 e or more.", "A Bader charge is not an oxidation state: in a salt it's usually smaller, and in an alloy it also counts how the atoms share the space.", "Our own script averages the atoms' charges, and gives any maximum of the density on a bond between two like atoms of a non-metal or metalloid to those atoms.", "Electrons between the atoms, as in an electride, count as an atom's unless the density has a maximum there.", "The remaining notes are on the crystal's structure and ground state.", "r²SCAN leaves the 4f electron of trivalent Ce at the Fermi level, which can make an insulator a metal. A partly filled 4f shell has several states in r²SCAN, and a calculation can end in one that is up to 0.1 eV per atom above the lowest.", "r²SCAN can give a metal moments that are too large, or that the real one lacks, and can choose the wrong order."], "caution": "The crystal's structure or ground state is in some doubt; see the notes after the results.", "structure": {"cell": {"a": 12.369, "b": 14.273, "c": 3.985}, "sites": [["Ce", "4g", 0.1592, 0.1814, 0], ["Co", "4g", 0.0347, 0.5947, 0], ["Co", "4g", 0.1512, 0.9033, 0], ["Al", "2a", 0, 0, 0], ["Al", "2d", 0, 0.5, 0.5], ["Al", "4g", 0.0955, 0.7473, 0], ["Al", "4g", 0.1595, 0.4559, 0], ["Al", "4h", 0.0257, 0.8683, 0.5], ["Al", "4h", 0.0474, 0.3212, 0.5], ["Al", "4h", 0.1587, 0.6207, 0.5], ["Al", "4h", 0.1688, 0.0079, 0.5], ["Al", "4h", 0.2354, 0.8278, 0.5]], "relaxed_in": "r²SCAN", "starting_structure": "a measured one from the Crystallography Open Database"}, "values": {"mean_charges_e": {"Ce": 1.15, "Co": -4.44, "Al": 0.97}, "charges_of_unlike_sites_e": {"Co1": -4.14, "Co2": -4.75, "Al1": 1.28, "Al2": 1.66, "Al3": 1.3, "Al4": 1.42, "Al5": 0.55, "Al6": 0.74, "Al7": 0.66, "Al8": 0.82, "Al9": 0.79}, "mean_basin_volumes_Å3": {"Ce": 21.4, "Co": 30.6, "Al": 11.7}}, "ground_state": {"method": "r²SCAN", "program": "our DFT code", "energy_above_hull_meV_per_atom": 0, "magnetic_order": "antiferromagnetic", "kind_of_order_is_decided_in_this_method": false}, "notes_on_the_results": {"notes": ["The remaining notes are on the crystal's structure and ground state.", "The magnetic order is undecided, since the states that were compared may fill their orbitals differently."]}, "run_times": {"this_property": ["Our DFT code, r²SCAN single point with Bader charges (88 atoms, 72 k-points, spin-polarised): 12 min on 16 vCPUs (AMD EPYC)."]}}